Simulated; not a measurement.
{"formula": "Ag2CdO4", "space_group": "I4_1/a", "property": "point defect", "of": {"defect": "interstitial Cd"}, "method": {"name": "r²SCAN supercell at one k-point, searched from several starting structures in PBEsol, relaxed in VASP, given its energies by single points in our DFT code, corrected for its size, and set against HSE06's band edges", "program": "VASP 6.6.1 for the supercells' structures, with our DFT code for their energies, our DFT code for the band edges and the permittivity, and pydefect 0.10.1 for the correction", "known_error": "This sort of defect wasn't checked systematically, but donors' levels deeper than 0.1 eV were 0.4 eV from measured ones on average, and anion vacancies' 0.6 eV; formation energies were 0.5 eV off for Schottky and Frenkel pairs, nearly all in halides, and a like calculation of neutral oxygen vacancies was 0.8 eV off. All those tests but the oxygen vacancies' had VASP's energies for the supercells, and not our DFT code's. The cells weren't relaxed again in our DFT code, which would usually change the energies only slightly."}, "notes": ["Charges from +2 to 0 were calculated, in a supercell of 70 atoms whose images lie 10.0 Å apart. There, at one mean-value k-point, away from Γ, VASP relaxed seven defect structures with PBEsol, and then, with r²SCAN, the best at each charge that the defect held. A relaxation stops, often at its first step in the second functional, once it is predicted to gain under 4 meV more in the first or 8 meV in the second, and that gain is counted. One that runs out of steps may have up to 50 meV left. The size correction (after Kumagai and Oba) uses a static permittivity of 11.9 to 16.8 by axis.", "The remaining notes are on the crystal's structure and ground state.", "The gap of an oxide of Zn, Cd, In or tetravalent Sn in r²SCAN is often half the real one."], "caution": "Some of these results are doubtful; see the notes after them.", "structure": {"origin_choice": 2, "cell": {"a": 5.874, "c": 10.033}, "sites": [["Ag", "8c", 0, 0, 0], ["Cd", "4b", 0, 0.25, 0.625], ["O", "16f", 0.1541, 0.0503, 0.8245]], "relaxed_in": "r²SCAN", "starting_structure": "a guess, made by putting other elements into another crystal's structure, and relaxing or resizing it with learned potentials"}, "values": {"host_band_gap_eV": 2.15, "stable_charges": [2, 0], "further_charges_may_be_stable": true, "transition_levels": [{"charges": "+2/0", "above_valence_band_eV": 1.62, "below_conduction_band_eV": 0.54}], "formation_energy_with_fermi_level_at_valence_band_top_eV": {"+2": 0.28, "0": 3.51}, "formation_energy_with_fermi_level_in_mid_gap_eV": 2.43, "growth_for_these_energies": {"chemical_potentials_from_elements_at_0_K_eV": {"Cd": -2.38}, "in_equilibrium_with": ["solid AgO from the Materials Project", "solid CdO from the Materials Project"]}}, "ground_state": {"method": "r²SCAN", "program": "our DFT code", "energy_above_hull_meV_per_atom": 0, "magnetic_order": "none"}, "notes_on_the_results": {"notes": ["Aligned by the mean electrostatic potential, HSE06's valence-band top lies 0.87 eV below r²SCAN's, and its conduction-band bottom 0.21 eV above r²SCAN's, whose gap is 1.08 eV with the supercell's settings. Unless it is said below, a deep level stays put while those edges move, so its depth changes by that edge's shift.", "The formation energies and levels are from single points in our DFT code with r²SCAN, at the same k-point, on the structures that VASP relaxed: the perfect cell's and the defect's at charges of +2, +1 and 0, and also as the trapped electron distorts it. The elements' energies are our DFT code's too, as the chemical potentials are. The structures, the spins, the orbitals that decide which states count and the relaxation that follows a capture are VASP's. So are r²SCAN's own gap and band edges above.", "The level (+2/0) takes more than one electron at once, but there the charge +1 lies 0.00 eV higher with its electron self-trapped (and its self-interaction taken out), so near that a negative U isn't shown.", "At a charge of +2, it has 4 O at 2.07 to 2.48 Å, and one Cd atom has moved 0.9 Å away from it. At a charge of 0, it has 5 O at 2.12 to 2.54 Å, and one Ag atom has moved 2.2 Å away from it.", "By these energies the crystal can't form from O₂ at 1000 K and 1 bar (−1.10 eV for O), so the growth that needs the least of that gas is taken, whether or not it is the best. From its element at 0 K, whatever else that would form, it costs 2.38 eV less.", "The following capture's numbers are only for information, and aren't settled, since one of its two states is never stable. At a charge of +1 the defect can capture a hole from the valence-band top, which frees 1.62 eV. The atoms then move, by 2.1 amu^½ Å in mass-weighted distance, and give 0.31 eV to phonons, so the emission peaks at 1.31 eV. Of that relaxation, 0.07 eV is the correction for the cell's size, mostly for the ions' polarisation beyond it. The motion and its forces are only those within the cell. By the forces that set off that motion, the phonons' mean energy is 48 meV, and so the Huang–Rhys factor is 6.4. That makes the band 0.29 eV wide at half its height in the cold, and 0.34 eV at 300 K. The two states' parabolas cross 1.4 eV up, which is the classical barrier to capture without light. Any error in HSE06's gap passes into these energies. This capture is at the level (+2/+1), 1.62 eV above the valence-band top and 0.54 eV below the conduction-band bottom. That isn't among the levels above, since the state at a charge of +1 misses being stable by 0.00 eV where it comes nearest. In that state the electron traps itself. 29% of its orbital is on one Ag, with 42% in all on four O nearby. The Ag's 4 bonds to O, of 1.97 to 2.05 Å, lengthen by between 0.07 and 0.11 Å.", "No run was made at a negative charge, since the search stops where PBEsol shows no level of the defect's own for more electrons, so such a state isn't ruled out.", "With the Fermi level at the valence-band top, the formation energy is 1.90 eV at a charge of +1. By these runs that charge is never stable.", "Only its likeliest places were calculated, so a lower one may have been missed. At a charge of 0 it has pushed one Ag so far that it may have taken that atom's site, and left that atom as the interstitial. The two may then cost less apart. Only the nearest neighbours are listed, so longer bonds may be left out."]}, "run_times": {"this_property": ["Our DFT code, r²SCAN single point, 6 runs: from 5 s (14 atoms, 4×4×4 k-mesh) to 55 s (71 atoms, 1 k-point, spin-polarised, charged cell) on 4 vCPUs, summing to 3.0 min.", "Our DFT code, HSE06 single point with band energies (14 atoms, 5×5×5 k-mesh, bands at 2 k-points): 81 s on 16 vCPUs (AMD EPYC).", "Our DFT code, r²SCAN single point with band energies, 2 runs (14 atoms, 5×5×5 k-mesh): 9 s (bands at 4 k-points) and 13 s (bands at 15 k-points) on 4 vCPUs.", "Our DFT code, r²SCAN DFPT Γ-point phonons, permittivity and Born charges with their ground state (14 atoms, 128 k-points, further k-points of its own for the field's response): 59 s on 16 vCPUs (AMD EPYC).", "pydefect, finite-size charge corrections, 15 runs: 2 to 4 s each on 4 vCPUs, summing to 43 s.", "Its runs, timed or not, include those on the perfect crystal, and any on an element, but not those behind its hull of competing phases."]}}